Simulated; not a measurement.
{"formula": "ZrS2", "space_group": "R-3m", "property": "Seebeck coefficient against doping and temperature", "of": {"carriers": "holes"}, "method": {"name": "Boltzmann equation at a constant relaxation time, on HSE06's bands with spin–orbit coupling, as our own script fitted them to its levels and r²SCAN's", "program": "The DFT code and BoltzTraP2 26.3.1", "known_error": "In our only tests with gaps over 1 eV in r²SCAN, on three oxides and TiCoSb, whose gaps reach 2.2 eV, it fell short of all 14 measured coefficients, typically by a third."}, "notes": ["BoltzTraP2 interpolated the bands from 403 k-points that symmetry leaves distinct, and misses further points near the edges by about 1 meV.", "Each mass is that of one parabolic band with as many holes and the same conductivity or Seebeck coefficient.", "The values without an axis are for grains of all orientations side by side.", "While one sign of carrier conducts, the coefficient depends on how the relaxation time changes with energy, and not on its length. The second set of values has scattering in proportion to the density of states, which in doped crystals missed measurements by more, nearly always falling short, and sometimes had the wrong sign.", "Doping only moves the Fermi level in the static crystal's bands, which is crude at 10²¹ per cm³. Phonon drag and polarons are left out, and whether the crystal can be so doped or so heated isn't calculated."], "caution": "Some of these results are doubtful; see the notes after them.", "structure": {"cell": {"a": 3.679, "c": 17.975}, "sites": [["Zr", "3a", 0, 0, 0], ["S", "6c", 0, 0, 0.2532]], "relaxed_in": "r²SCAN+rVV10", "starting_structure": "a calculated one from the Alexandria database"}, "values": {"net_doping_per_cm3": [1e+18, 1e+19, 1e+20, 1e+21], "seebeck_coefficient_microvolt_per_K": {"300 K": [602, 403, 206, 54], "600 K": [673, 475, 278, 105], "900 K": [721, 524, 326, 144]}, "seebeck_coefficient_with_scattering_by_density_of_states_microvolt_per_K": {"300 K": [594, 396, 200, 29], "600 K": [650, 452, 254, 69], "900 K": [685, 488, 289, 101]}, "seebeck_coefficient_by_axis_microvolt_per_K": {"a": {"300 K": [625, 428, 234, 77], "600 K": [716, 518, 321, 137], "900 K": [766, 568, 370, 177]}, "c": {"300 K": [592, 394, 195, 32], "600 K": [648, 450, 252, 69], "900 K": [684, 486, 288, 101]}}, "conductivity_over_relaxation_time_1e18_per_ohm_m_s": {"300 K": [0.031, 0.31, 3.1, 30], "600 K": [0.03, 0.3, 3.0, 30], "900 K": [0.03, 0.3, 3.0, 30]}, "conductivity_over_relaxation_time_by_axis_1e18_per_ohm_m_s": {"a": {"300 K": [0.013, 0.13, 1.3, 22], "600 K": [0.017, 0.17, 1.7, 24], "900 K": [0.021, 0.21, 2.1, 26]}, "c": {"300 K": [0.067, 0.67, 6.5, 46], "600 K": [0.058, 0.58, 5.6, 42], "900 K": [0.049, 0.49, 4.8, 38]}}, "undoped_seebeck_coefficient_microvolt_per_K": {"900 K": -247}, "undoped_seebeck_coefficient_with_scattering_by_density_of_states_microvolt_per_K": {"900 K": -420}, "undoped_seebeck_coefficient_by_axis_microvolt_per_K": {"a": {"900 K": -496}, "c": {"900 K": 238}}, "undoped_conductivity_over_relaxation_time_1e18_per_ohm_m_s": {"900 K": 0.00099}, "undoped_conductivity_over_relaxation_time_by_axis_1e18_per_ohm_m_s": {"a": {"900 K": 0.00098}, "c": {"900 K": 0.001}}, "undoped_carriers_of_each_sign_per_cm3": {"900 K": 1.2e+16}, "fermi_level_below_the_valence_band_top_eV": {"300 K": [-0.13, -0.07, 0.0, 0.16], "600 K": [-0.29, -0.17, -0.05, 0.15], "900 K": [-0.48, -0.3, -0.11, 0.13]}, "conductivity_mass_in_electron_masses": {"300 K": [0.91, 0.91, 0.92, 0.93], "600 K": [0.92, 0.92, 0.93, 0.94], "900 K": [0.94, 0.94, 0.94, 0.95]}, "seebeck_mass_in_electron_masses": {"300 K": [2.3, 2.3, 2.2, 1.8], "600 K": [2.0, 2.0, 2.0, 1.9], "900 K": [2.0, 2.0, 1.9, 1.9]}, "highest_power_factor_over_relaxation_time_1e10_W_per_m_K2_s": {"300 K": 14, "600 K": 34, "900 K": 62}, "doping_at_that_power_factor_per_cm3": {"300 K": 2e+20, "600 K": 6e+20, "900 K": 1e+21}, "seebeck_coefficient_at_that_power_factor_microvolt_per_K": {"300 K": 162, "600 K": 138, "900 K": 144}, "gap_of_these_bands_eV": 1.58}, "ground_state": {"method": "r²SCAN+rVV10", "program": "dft", "energy_above_hull_meV_per_atom": 8, "magnetic_order": "none"}, "notes_on_the_results": {"notes": ["The bands are r²SCAN's, corrected by a fit to HSE06's own levels at 64 k-points. Near the edges the fit misses a point that is left out of it by about 2 meV, on average.", "The bands have a gap of 1.58 eV, against a gap of 1.11 eV in r²SCAN with spin–orbit coupling.", "Within 0.3 eV of their top, the valence bands have maxima at a point near k = (0.07, 0.06, 0.01) (one valley), at Γ (one valley, 0.07 eV lower) and at Γ (one valley, 0.19 eV lower). Here k is in the reciprocal axes of the conventional cell. Valleys with a barrier of under 15 meV between them count as one.", "The undoped values hang on the gap, and the coefficient above all on the assumption that electrons and holes have the same relaxation time. At 900 K they hold only for a perfect crystal, since a real one's defects can outnumber so few carriers. At 900 K the coefficient can be tens of μV/K off, since the sums count no state over 18 kT from the Fermi level. At 300 and 600 K the gap is too wide for the sums to give them.", "The highest power factor is sought among the dopings of 10¹⁷ to 10²¹ per cm³ that give the coefficient the carriers' own sign, and leave the Fermi level within 0.5 eV of the gap. At 900 K it is still rising at one of those limits.", "The remaining notes are on the crystal's structure and ground state.", "The crystal lies 8 meV per atom above another structure of this formula, in space group P-3m1.", "At its size, the gap in r²SCAN+rVV10 is typically 20 to 40% too narrow, by our tests, and can be under half the real one."]}, "run_times": {"this_property": ["r²SCAN single point, 2 runs (3 atoms): 6 s (108 k-points) and 6 s (500 k-points) on 4 vCPUs (AMD EPYC).", "r²SCAN single point with band energies, 2 runs (3 atoms, 108 k-points): 4 s (bands at 16 k-points) and 8 s (bands at 99 k-points) on 4 vCPUs (AMD EPYC).", "r²SCAN+SOC single point with band energies, 3 runs (3 atoms, 108 k-points): from 9 s (bands at 19 k-points) to 20 s (bands at 58 k-points) on 4 vCPUs (Intel Xeon), summing to 40 s.", "r²SCAN+SOC single point with band energies, 2 runs (3 atoms, 108 k-points): 6 s (bands at 194 k-points) and 7 s (bands at 183 k-points) on 16 vCPUs (Intel Xeon).", "Gaussian-process model of a hybrid's correction to the bands, 3 runs: 1 s each on 4 vCPUs (AMD EPYC), summing to 3 s.", "HSE06+SOC single point with band energies, 2 runs (3 atoms, 108 k-points, light settings): 31 s (bands at 20 k-points) and 38 s (bands at 28 k-points) on 16 vCPUs (Intel Xeon).", "BoltzTraP2, band interpolation and Boltzmann transport (3 atoms, 5 bands, 403 irreducible k-points): 8 s on 4 vCPUs (AMD EPYC).", "BoltzTraP2, band interpolation and search for valleys (3 atoms, 5 bands, 403 irreducible k-points): 5 s on 4 vCPUs (AMD EPYC).", "Together these used 27 vCPU-minutes."]}}